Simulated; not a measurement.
{"material": "amorphous Si₁O₀.₈N₀.₈ on monolayer WSe₂", "family": "amorphous insulators on monolayer channels", "design": {"channel": "WSe2", "host": "Si", "guest": null, "share": 0.2, "nitrogen": 0.5}, "what": "one periodic stack of amorphous Si₁O₀.₈N₀.₈ and monolayer WSe₂, with two interfaces", "formula": "W12H8N48O48Se24Si58", "method": "A stack is periodic, with one perfect trigonal prismatic sheet of 12 formula units between the two faces of a film of the insulator. The film was melted and quenched alone by the learned potential PET-MAD, with every mass set to 25 u, and four hydrogens on each face, which extra anions balance (two H₂O in an oxide). Restraints kept it within 21 Å, the anions apart, and each hydrogen on an anion near its face. That potential, with D3's dispersion, laid the sheet on the film and set the stack's height. Then r²SCAN+rVV10 relaxed its atoms for up to about eight steps at Γ, and r²SCAN at one other k-point lined up the sheet and the film's middle by the potentials at their atoms. The insulator's edges are medians over 5 cells of the glass alone, which PET-MAD quenched and r²SCAN relaxed. They are from PBE0 with 1/ε∞ of exact exchange, in one snapshot of PET-MAD's zero-point and 300 K vibrations. The sheet is cut from the 2H crystal, as r²SCAN+rVV10 relaxes that. Its edges are the free sheet's in HSE06, each moved as spin–orbit coupling moves r²SCAN's. The code is our DFT code, but for the crystal, the spin–orbit shifts and the glass's ε∞, which are VASP's.", "check_against_measurements": {"summary": "This method failed its check, against 20 barriers for holes by photoemission on MoS₂ and WS₂ of one or more layers. A change of insulator was 1.31 eV off (root mean square), where 0.5 was allowed and predicting no change gives 1.28. The values were 1.0 eV off, and the worst, one each of TiO₂ and ZnO, 2.5 eV. Three changes of channel on silica were 0.95 eV off, against 0.57. Six conduction edges by internal photoemission were from 0.4 eV too low to 1.4 eV too high. These figures are from before hydrogen was tethered to the anions in the melt. The channel's gap, which the barrier for electrons subtracts, is unchecked, as are the density, the permittivity and the bonds.", "properties": {}}, "caveats": ["The barriers rest on the dipoles of the film's faces, which the potential and the assumed amount of hydrogen set, and the standard errors leave that out. The potential feels no long-range field, and nothing keeps a film unpolarised. So a stack's barriers are for the film's middle, between faces whose own can differ by 2 eV. An insulator that is grown on a sheet may meet it quite differently, and its screening of the sheet's gap isn't included.", "A stack has a gap if r²SCAN gives it over 0.3 eV at its one k-point. The others are averaged in, and the mean is unsound if they are the majority.", "By our own rule, a cell is partly crystallised if its cations' strongest Bragg peak is over half a perfect crystal's. Glassy ones have 0.15 to 0.4 of it, and some lie between.", "The hybrid's gaps of these glasses can miss those of real films by about 2 eV either way. Silica's is 9.9 eV against a measured 8.9 (Afanas'ev and Stesmans, 2000).", "The quick quench leaves defects in some films, such as molecules of water, or silicon with under four anions."], "against_photoemission": "This very pair wasn't compared. In the check's SiO₂ on multilayer WSe₂, the insulator's conduction edge over the channel's valence edge is 0.41 eV below one group's measured value. Nitrogen moves the valence edge, and this design may miss by another amount.", "this_stack": {"electron_barrier_ev": 3.0, "hole_barrier_ev": 1.665, "r2scan_gap_at_one_k_point_ev": 0.054}, "mean_of_all_stacks": {"electron_barrier_ev": 1.85, "hole_barrier_ev": 2.815, "percent_with_a_gap": 50.0}, "partly_crystallised": false, "strongest_bragg_peak_of_the_cations": 0.209, "closest_pair_across_without_hydrogen": {"atoms": "Se–Si", "angstrom": 2.51}, "hydrogens_on_no_anion": 0, "oxygens_with_two_or_more_hydrogens": 0, "silicons_with_under_four_anions": 7, "quench_ps": 13.8, "structure_from_learned_potential": {"lattice_angstrom": [[11.424, 0.0, 0.0], [-5.712, 9.894, 0.0], [0.0, 0.0, 28.07]], "sites_fractional": [["W", 0.1883, 0.6765, 0.0525], ["Se", 0.8552, 0.3409, 0.9925], ["Se", 0.8533, 0.3405, 0.1113], ["W", 0.3548, 0.0075, 0.0513], ["Se", 0.0219, 0.6734, 0.9923], ["Se", 0.0206, 0.6737, 0.1113], ["W", 0.1878, 0.1744, 0.0513], ["Se", 0.8554, 0.8412, 0.9927], ["Se", 0.8569, 0.8396, 0.109], ["W", 0.3563, 0.5091, 0.0516], ["Se", 0.0208, 0.1748, 0.9926], ["Se", 0.0221, 0.1744, 0.1113], ["W", 0.5217, 0.8415, 0.0517], ["Se", 0.1874, 0.5093, 0.9947], ["Se", 0.1888, 0.508, 0.1112], ["W", 0.5209, 0.3407, 0.0509], ["Se", 0.1887, 0.008, 0.9919], ["Se", 0.1896, 0.009, 0.1105], ["W", 0.6869, 0.6722, 0.0515], ["Se", 0.354, 0.3417, 0.9919], ["Se", 0.3548, 0.3421, 0.1098], ["W", 0.8548, 0.0092, 0.0521], ["Se", 0.5221, 0.6751, 0.9922], ["Se", 0.5218, 0.6745, 0.1107], ["W", 0.6877, 0.1741, 0.0515], ["Se", 0.3545, 0.8405, 0.9924], ["Se", 0.3561, 0.8426, 0.1113], ["W", 0.8543, 0.5072, 0.0517], ["Se", 0.5214, 0.1736, 0.992], ["Se", 0.5206, 0.1746, 0.1106], ["W", 0.0244, 0.8407, 0.0513], ["Se", 0.6883, 0.5072, 0.992], ["Se", 0.6859, 0.5051, 0.1104], ["W", 0.0199, 0.34, 0.0524], ["Se", 0.6886, 0.0076, 0.9924], ["Se", 0.6876, 0.0084, 0.1109], ["Si", 0.8876, 0.9544, 0.4833], ["Si", 0.434, 0.2747, 0.6546], ["N", 0.8468, 0.6356, 0.6728], ["O", 0.7354, 0.7611, 0.6408], ["O", 0.8705, 0.196, 0.2504], ["O", 0.3948, 0.3043, 0.5664], ["N", 0.0707, 0.8146, 0.4889], ["Si", 0.5248, 0.4307, 0.8494], ["O", 0.8268, 0.0532, 0.4752], ["N", 0.3766, 0.9245, 0.5698], ["Si", 0.3792, 0.6999, 0.7779], ["O", 0.8873, 0.659, 0.555], ["O", 0.1659, 0.418, 0.8896], ["Si", 0.9054, 0.4263, 0.4479], ["O", 0.5364, 0.0496, 0.4966], ["N", 0.5807, 0.4292, 0.6287], ["Si", 0.2678, 0.3191, 0.5922], ["Si", 0.3889, 0.2141, 0.4319], ["Si", 0.665, 0.4506, 0.4684], ["N", 0.0109, 0.8734, 0.2192], ["O", 0.7909, 0.166, 0.3375], ["Si", 0.0333, 0.9438, 0.2768], ["O", 0.6239, 0.0917, 0.4118], ["O", 0.8241, 0.6209, 0.7775], ["N", 0.3124, 0.777, 0.4809], ["Si", 0.3987, 0.3349, 0.2521], ["O", 0.7446, 0.977, 0.6859], ["Si", 0.6035, 0.6379, 0.2413], ["O", 0.5176, 0.8135, 0.5201], ["Si", 0.0077, 0.6866, 0.6506], ["Si", 0.8613, 0.0484, 0.2516], ["N", 0.0589, 0.5399, 0.4744], ["Si", 0.7442, 0.837, 0.3216], ["N", 0.5429, 0.4189, 0.7909], ["N", 0.861, 0.1626, 0.5642], ["O", 0.3566, 0.4257, 0.7334], ["O", 0.169, 0.35, 0.8053], ["O", 0.5557, 0.2671, 0.4511], ["O", 0.0452, 0.872, 0.7842], ["O", 0.0284, 0.0133, 0.4543], ["O", 0.136, 0.1435, 0.3563], ["N", 0.0596, 0.7016, 0.71], ["Si", 0.8153, 0.6833, 0.8345], ["N", 0.4663, 0.1139, 0.7876], ["O", 0.2758, 0.3138, 0.286], ["O", 0.4846, 0.4841, 0.2295], ["N", 0.6236, 0.5664, 0.7134], ["O", 0.6337, 0.5364, 0.4294], ["Si", 0.479, 0.581, 0.7184], ["O", 0.83, 0.5699, 0.3405], ["Si", 0.4354, 0.8999, 0.5175], ["O", 0.5693, 0.0008, 0.631], ["N", 0.3706, 0.1683, 0.3727], ["Si", 0.3647, 0.4839, 0.4426], ["N", 0.2543, 0.6962, 0.643], ["Si", 0.9206, 0.7861, 0.5203], ["Si", 0.1098, 0.843, 0.8319], ["Si", 0.2521, 0.9851, 0.6694], ["Si", 0.6706, 0.6945, 0.433], ["Si", 0.6759, 0.4914, 0.753], ["N", 0.1413, 0.9109, 0.3928], ["Si", 0.4481, 0.9792, 0.7518], ["N", 0.266, 0.4637, 0.5994], ["O", 0.884, 0.418, 0.5788], ["O", 0.5396, 0.7315, 0.2254], ["O", 0.8828, 0.4052, 0.2937], ["O", 0.8147, 0.4965, 0.4484], ["N", 0.3143, 0.9123, 0.712], ["Si", 0.8793, 0.1964, 0.5039], ["Si", 0.5634, 0.3612, 0.5705], ["N", 0.2078, 0.4376, 0.4151], ["Si", 0.7863, 0.2553, 0.592], ["N", 0.2817, 0.2023, 0.7904], ["O", 0.1246, 0.201, 0.5684], ["N", 0.6387, 0.4531, 0.524], ["O", 0.8061, 0.8145, 0.8176], ["N", 0.8927, 0.8628, 0.7224], ["O", 0.7455, 0.9598, 0.2949], ["Si", 0.2359, 0.7914, 0.5977], ["N", 0.6574, 0.6695, 0.2987], ["O", 0.7888, 0.2201, 0.6491], ["Si", 0.2015, 0.0404, 0.3573], ["Si", 0.6556, 0.1517, 0.3586], ["Si", 0.8309, 0.9035, 0.6702], ["O", 0.3378, 0.2298, 0.2072], ["Si", 0.1347, 0.1168, 0.6737], ["O", 0.1655, 0.7455, 0.8184], ["N", 0.6153, 0.2238, 0.5797], ["N", 0.9023, 0.8405, 0.3119], ["N", 0.5991, 0.0942, 0.7212], ["Si", 0.4111, 0.6929, 0.4845], ["N", 0.6504, 0.3913, 0.2702], ["N", 0.9763, 0.0332, 0.6403], ["N", 0.51, 0.3086, 0.2849], ["O", 0.7367, 0.6782, 0.2052], ["Si", 0.1313, 0.9514, 0.4481], ["Si", 0.972, 0.0795, 0.5805], ["O", 0.7132, 0.3713, 0.7448], ["O", 0.1848, 0.996, 0.2992], ["N", 0.9872, 0.076, 0.8023], ["O", 0.9625, 0.7456, 0.8615], ["N", 0.3045, 0.5229, 0.495], ["Si", 0.6804, 0.0731, 0.6731], ["N", 0.1472, 0.8515, 0.6303], ["N", 0.4595, 0.2632, 0.868], ["Si", 0.9258, 0.9184, 0.7802], ["Si", 0.9684, 0.5833, 0.5792], ["N", 0.7942, 0.2718, 0.4797], ["O", 0.2841, 0.0879, 0.4638], ["N", 0.0599, 0.318, 0.3229], ["O", 0.519, 0.0784, 0.3248], ["Si", 0.4969, 0.2115, 0.3333], ["N", 0.9437, 0.3878, 0.3951], ["Si", 0.2669, 0.465, 0.8442], ["Si", 0.4911, 0.0691, 0.6032], ["N", 0.7953, 0.7795, 0.4769], ["O", 0.0378, 0.2994, 0.4902], ["N", 0.0213, 0.0886, 0.27], ["Si", 0.9018, 0.2756, 0.3011], ["N", 0.4659, 0.2655, 0.7136], ["N", 0.4992, 0.6544, 0.4413], ["Si", 0.1262, 0.2157, 0.3081], ["Si", 0.8542, 0.8352, 0.198], ["O", 0.3122, 0.62, 0.8295], ["Si", 0.0769, 0.385, 0.3782], ["Si", 0.6844, 0.5971, 0.6562], ["Si", 0.3588, 0.1352, 0.8254], ["N", 0.9291, 0.9417, 0.5423], ["Si", 0.3234, 0.5899, 0.6368], ["Si", 0.7611, 0.4201, 0.3175], ["N", 0.2638, 0.6382, 0.7365], ["Si", 0.9263, 0.7249, 0.7243], ["Si", 0.7932, 0.6851, 0.336], ["Si", 0.2273, 0.7345, 0.7041], ["Si", 0.5748, 0.2215, 0.7416], ["N", 0.8105, 0.95, 0.2042], ["N", 0.2727, 0.2548, 0.6479], ["Si", 0.1412, 0.7071, 0.4959], ["O", 0.4098, 0.4718, 0.8596], ["O", 0.4522, 0.8653, 0.7849], ["N", 0.3958, 0.1101, 0.6381], ["Si", 0.4033, 0.326, 0.7554], ["O", 0.1046, 0.1753, 0.7236], ["N", 0.6589, 0.3046, 0.3577], ["N", 0.7387, 0.7667, 0.3786], ["N", 0.4634, 0.6353, 0.6661], ["Si", 0.6312, 0.1685, 0.4612], ["O", 0.382, 0.3512, 0.4416], ["O", 0.5033, 0.6708, 0.7668], ["Si", 0.1357, 0.2073, 0.7804], ["Si", 0.1448, 0.4517, 0.4732], ["O", 0.2342, 0.9918, 0.8497], ["N", 0.1303, 0.6742, 0.5562], ["O", 0.6846, 0.5618, 0.8618], ["H", 0.0366, 0.8009, 0.2153], ["H", 0.6685, 0.3522, 0.2404], ["H", 0.6098, 0.8224, 0.2165], ["H", 0.2693, 0.1391, 0.2152], ["H", 0.1957, 0.4723, 0.9182], ["H", 0.4406, 0.238, 0.9029], ["H", 0.2043, 0.6981, 0.8347], ["H", 0.9494, 0.0849, 0.8336]]}, "structure_after_r2scan": {"lattice_angstrom": [[11.424, 0.0, 0.0], [-5.712, 9.894, 0.0], [0.0, 0.0, 28.07]], "sites_fractional": [["W", 0.2326, 0.6897, 0.0516], ["Se", 0.9008, 0.3553, 0.9911], ["Se", 0.8982, 0.3547, 0.1102], ["W", 0.3997, 0.0222, 0.0507], ["Se", 0.0673, 0.689, 0.9911], ["Se", 0.0654, 0.6868, 0.1111], ["W", 0.2315, 0.1878, 0.0511], ["Se", 0.8999, 0.8554, 0.9926], ["Se", 0.8973, 0.8513, 0.1087], ["W", 0.4011, 0.5228, 0.0505], ["Se", 0.065, 0.1877, 0.9915], ["Se", 0.0662, 0.1883, 0.1115], ["W", 0.567, 0.8552, 0.0504], ["Se", 0.2329, 0.5233, 0.9934], ["Se", 0.234, 0.5218, 0.1106], ["W", 0.566, 0.3543, 0.0499], ["Se", 0.2325, 0.0216, 0.9914], ["Se", 0.2341, 0.0224, 0.1107], ["W", 0.7293, 0.6842, 0.0502], ["Se", 0.398, 0.3545, 0.991], ["Se", 0.4006, 0.3562, 0.1095], ["W", 0.8987, 0.0239, 0.0516], ["Se", 0.5661, 0.6884, 0.9903], ["Se", 0.5656, 0.688, 0.1099], ["W", 0.732, 0.1884, 0.0501], ["Se", 0.399, 0.8549, 0.9914], ["Se", 0.4011, 0.8562, 0.1105], ["W", 0.8998, 0.5221, 0.0504], ["Se", 0.5654, 0.1873, 0.9905], ["Se", 0.5662, 0.1891, 0.11], ["W", 0.0686, 0.8541, 0.0512], ["Se", 0.733, 0.5207, 0.9903], ["Se", 0.7312, 0.5187, 0.1097], ["W", 0.0656, 0.3536, 0.0514], ["Se", 0.7336, 0.022, 0.9909], ["Se", 0.7309, 0.0235, 0.1102], ["Si", 0.8791, 0.9546, 0.4828], ["Si", 0.4229, 0.271, 0.6545], ["N", 0.8371, 0.6322, 0.6759], ["O", 0.7162, 0.7515, 0.6417], ["O", 0.8677, 0.1948, 0.2493], ["O", 0.3853, 0.3, 0.5682], ["N", 0.0604, 0.8134, 0.4887], ["Si", 0.5066, 0.4214, 0.8496], ["O", 0.8181, 0.0529, 0.4746], ["N", 0.3635, 0.9226, 0.5695], ["Si", 0.3721, 0.6977, 0.7802], ["O", 0.8757, 0.6583, 0.5555], ["O", 0.1477, 0.4124, 0.8895], ["Si", 0.8957, 0.4236, 0.4475], ["O", 0.5255, 0.048, 0.4966], ["N", 0.5716, 0.4286, 0.6291], ["Si", 0.261, 0.3172, 0.5937], ["Si", 0.3814, 0.2142, 0.4329], ["Si", 0.6561, 0.4488, 0.4685], ["N", 0.01, 0.8682, 0.2219], ["O", 0.7815, 0.1614, 0.3363], ["Si", 0.0337, 0.9449, 0.278], ["O", 0.6154, 0.0893, 0.4117], ["O", 0.8072, 0.6121, 0.7786], ["N", 0.3018, 0.7749, 0.481], ["Si", 0.3951, 0.3384, 0.252], ["O", 0.7301, 0.9706, 0.6852], ["Si", 0.6058, 0.6394, 0.2387], ["O", 0.5071, 0.8127, 0.5207], ["Si", 0.9942, 0.6835, 0.6511], ["Si", 0.8616, 0.0489, 0.2498], ["N", 0.049, 0.5377, 0.474], ["Si", 0.7444, 0.8396, 0.3214], ["N", 0.529, 0.4116, 0.7913], ["N", 0.8507, 0.1606, 0.5643], ["O", 0.342, 0.4185, 0.7355], ["O", 0.1517, 0.34, 0.8052], ["O", 0.5474, 0.2661, 0.4512], ["O", 0.0212, 0.85, 0.781], ["O", 0.0188, 0.0123, 0.4527], ["O", 0.1329, 0.1463, 0.3561], ["N", 0.051, 0.6947, 0.7101], ["Si", 0.7971, 0.673, 0.8352], ["N", 0.4546, 0.1093, 0.7877], ["O", 0.2717, 0.3186, 0.2857], ["O", 0.4831, 0.4867, 0.2285], ["N", 0.6077, 0.5607, 0.7133], ["O", 0.6254, 0.5349, 0.4294], ["Si", 0.4661, 0.5724, 0.7239], ["O", 0.8259, 0.5691, 0.3407], ["Si", 0.424, 0.8983, 0.5173], ["O", 0.5557, 0.9968, 0.6311], ["N", 0.3661, 0.1691, 0.3738], ["Si", 0.3547, 0.4824, 0.4435], ["N", 0.2418, 0.6959, 0.6419], ["Si", 0.9104, 0.7852, 0.5202], ["Si", 0.0915, 0.8283, 0.8299], ["Si", 0.2395, 0.9841, 0.6696], ["Si", 0.6608, 0.6926, 0.4331], ["Si", 0.6617, 0.4848, 0.7531], ["N", 0.1368, 0.914, 0.3931], ["Si", 0.4378, 0.9761, 0.7521], ["N", 0.2785, 0.4728, 0.5994], ["O", 0.8724, 0.4156, 0.5796], ["O", 0.5413, 0.7329, 0.2233], ["O", 0.8756, 0.4019, 0.2935], ["O", 0.8055, 0.4944, 0.4484], ["N", 0.3039, 0.9107, 0.7126], ["Si", 0.8697, 0.1952, 0.5039], ["Si", 0.5552, 0.3587, 0.5705], ["N", 0.1982, 0.4347, 0.4156], ["Si", 0.7749, 0.2517, 0.5918], ["N", 0.266, 0.1921, 0.7896], ["O", 0.1141, 0.2053, 0.571], ["N", 0.6284, 0.4514, 0.5242], ["O", 0.7894, 0.8053, 0.8184], ["N", 0.876, 0.8562, 0.7224], ["O", 0.7444, 0.9587, 0.2926], ["Si", 0.2211, 0.7905, 0.5966], ["N", 0.6652, 0.6753, 0.2955], ["O", 0.7775, 0.2156, 0.6491], ["Si", 0.1992, 0.0452, 0.3574], ["Si", 0.6489, 0.1508, 0.3586], ["Si", 0.8171, 0.8974, 0.6699], ["O", 0.3329, 0.2323, 0.2073], ["Si", 0.1222, 0.113, 0.674], ["O", 0.1453, 0.73, 0.8146], ["N", 0.6046, 0.2217, 0.5806], ["N", 0.9057, 0.845, 0.3158], ["N", 0.5891, 0.0896, 0.7219], ["Si", 0.4014, 0.6917, 0.4849], ["N", 0.6451, 0.3914, 0.2705], ["N", 0.9635, 0.0279, 0.6404], ["N", 0.504, 0.3129, 0.2862], ["O", 0.7375, 0.6793, 0.2019], ["Si", 0.1228, 0.9516, 0.449], ["Si", 0.9611, 0.0786, 0.5808], ["O", 0.7018, 0.3668, 0.745], ["O", 0.1856, 0.999, 0.2999], ["N", 0.9758, 0.0644, 0.804], ["O", 0.9472, 0.7363, 0.8608], ["N", 0.2944, 0.522, 0.4956], ["Si", 0.6683, 0.0689, 0.6727], ["N", 0.1337, 0.8477, 0.6315], ["N", 0.4385, 0.2529, 0.868], ["Si", 0.9058, 0.9084, 0.7801], ["Si", 0.9554, 0.5809, 0.5791], ["N", 0.7842, 0.2699, 0.4799], ["O", 0.2757, 0.0869, 0.4645], ["N", 0.0519, 0.3155, 0.3228], ["O", 0.512, 0.0795, 0.3248], ["Si", 0.492, 0.2138, 0.3338], ["N", 0.9341, 0.3822, 0.3953], ["Si", 0.2478, 0.4549, 0.844], ["Si", 0.4788, 0.0663, 0.6029], ["N", 0.786, 0.7794, 0.4767], ["O", 0.0285, 0.2974, 0.4908], ["N", 0.02, 0.088, 0.2698], ["Si", 0.8944, 0.272, 0.3004], ["N", 0.4564, 0.2624, 0.7135], ["N", 0.4902, 0.6527, 0.4422], ["Si", 0.1225, 0.2178, 0.3076], ["Si", 0.8589, 0.8357, 0.197], ["O", 0.2894, 0.6097, 0.828], ["Si", 0.0678, 0.3806, 0.3785], ["Si", 0.6774, 0.5913, 0.6572], ["Si", 0.3426, 0.1257, 0.8247], ["N", 0.9222, 0.9431, 0.5417], ["Si", 0.3067, 0.5891, 0.6376], ["Si", 0.7554, 0.4184, 0.3177], ["N", 0.2661, 0.6418, 0.7333], ["Si", 0.9216, 0.7249, 0.7274], ["Si", 0.7903, 0.685, 0.3361], ["Si", 0.2193, 0.7377, 0.7019], ["Si", 0.5639, 0.2169, 0.7416], ["N", 0.8154, 0.9509, 0.2021], ["N", 0.2617, 0.2538, 0.6496], ["Si", 0.1301, 0.7047, 0.4952], ["O", 0.3919, 0.4644, 0.8588], ["O", 0.439, 0.8609, 0.7862], ["N", 0.3833, 0.1063, 0.6381], ["Si", 0.3891, 0.3166, 0.7556], ["O", 0.0865, 0.1676, 0.7239], ["N", 0.6539, 0.3044, 0.3585], ["N", 0.7264, 0.7621, 0.3777], ["N", 0.4252, 0.6425, 0.6794], ["Si", 0.6222, 0.1662, 0.4611], ["O", 0.3738, 0.3506, 0.4427], ["O", 0.4923, 0.6623, 0.7723], ["Si", 0.12, 0.1973, 0.7806], ["Si", 0.1349, 0.4499, 0.4735], ["O", 0.2151, 0.9777, 0.8463], ["N", 0.1167, 0.6718, 0.5558], ["O", 0.6663, 0.5534, 0.8629], ["H", 0.0312, 0.7918, 0.2203], ["H", 0.6603, 0.3463, 0.2419], ["H", 0.6113, 0.8247, 0.2157], ["H", 0.2685, 0.1405, 0.2158], ["H", 0.1829, 0.4663, 0.918], ["H", 0.4125, 0.2288, 0.9026], ["H", 0.1769, 0.678, 0.8322], ["H", 0.9385, 0.0725, 0.8358]]}, "definitions": "The barrier for holes is the channel's valence edge less the insulator's, and that for electrons is the insulator's conduction edge less the channel's. By our own rule, the glass's valence edge passes over one filled level for every 20 anions, which in oxides usually puts it 0.2 to 0.7 eV under the highest, and with nitrogen can put it further. Its conduction edge passes over up to as many empty levels that are spread over fewer than ten atoms.", "run_times": ["r²SCAN and HSE06 on the channel in our DFT code, 2 runs (3 to 12 atoms): 24 to 45 s each on 16 vCPUs (AMD EPYC, Intel Xeon).", "melt, quench and vibrations of the glass with PET-MAD, 6 runs (125 atoms): 1,807 to 3,124 s each on 4 vCPUs (AMD EPYC).", "r²SCAN relaxation of the glass in our DFT code, 5 runs (125 atoms): 89 to 434 s each on 16 vCPUs (AMD EPYC).", "levels of the glass in our DFT code, once with HSE06 and twice with dielectric-dependent PBE0, 5 runs (125 atoms): 281 to 481 s each on 16 vCPUs (AMD EPYC, Intel Xeon).", "r²SCAN relaxation of the glass in our DFT code, with no result: 279 s on 16 vCPUs (AMD EPYC).", "melt and quench of the film with PET-MAD, 16 runs (162 atoms): 1,185 to 2,936 s each on 4 vCPUs (AMD EPYC, Intel Xeon).", "relaxation of the sheet on the film with PET-MAD and D3, 16 runs (198 atoms): 242 to 964 s each on 4 vCPUs (AMD EPYC, Intel Xeon).", "r²SCAN+rVV10 relaxation of the stack in our DFT code, 16 runs (198 atoms): 96 to 207 s each on 16 vCPUs (AMD EPYC, Intel Xeon)."]}